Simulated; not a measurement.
{"formula": "CsHIF7", "space_group": "P-1", "property": "vacancy", "of": {"defect": "Cs vacancy", "charge": 0}, "method": {"name": "r²SCAN supercell, relaxed in a fixed cell", "program": "dft", "known_error": "In 25 pure metals the vacancy's energy was 0.3 eV from the measured one on average and up to 1.1 eV off, and five vacancies other than O's in compounds with a gap were 0.2 to 1.1 eV too low; no alloy or metallic compound was checked, and of magnetic compounds only two oxides, whose O vacancies were 0.3 and 0.9 eV too high."}, "notes": ["It is in a supercell of 100 atoms that repeats every 11.6 Å.", "In the compound the chemical potential of Cs is at most its element's, and wherever it is lower, the vacancy costs less by as much.", "Only the neutral defect was calculated, though in a crystal with a gap a charged one may cost less.", "The values leave out spin–orbit coupling.", "The remaining notes are on the crystal's structure and ground state.", "The gap of a halide in r²SCAN is typically 25 to 35% too narrow, by our tests.", "With spin–orbit coupling a gap in r²SCAN is usually too narrow, so it needn't be nearer the real one than the gap without."], "caution": "Some of these results are doubtful; see the notes after them.", "values": {"formation_energy_with_its_atom_put_in_its_element_eV": 6.93, "the_same_with_no_atom_moved_eV": 7.66, "element_as": "bcc Cs (space group Im-3m)", "change_of_net_moment_muB": 1.0}, "structure": {"cell": {"a": 5.324, "b": 8.197, "c": 8.442, "alpha": 108.7, "beta": 106.31, "gamma": 92.14}, "sites": [["Cs", "2i", 0.1556, 0.3307, 0.2264], ["H", "2i", 0.1883, 0.7147, 0.5559], ["I", "2i", 0.3041, 0.1471, 0.7315], ["F", "2i", 0.0583, 0.8469, 0.5317], ["F", "2i", 0.115, 0.3307, 0.8327], ["F", "2i", 0.2264, 0.0367, 0.8886], ["F", "2i", 0.2716, 0.6165, 0.5852], ["F", "2i", 0.41, 0.9895, 0.2913], ["F", "2i", 0.4346, 0.7263, 0.0569], ["F", "2i", 0.4722, 0.3068, 0.6554]], "relaxed_in": "r²SCAN", "starting_structure": "a measured one from the Crystallography Open Database"}, "ground_state": {"method": "r²SCAN", "program": "dft", "energy_above_hull_meV_per_atom": 0, "magnetic_order": "none"}, "notes_on_the_results": {"notes": ["Relaxing moves the nearest atoms: 11 F by between 0.43 Å inwards and 0.23 Å outwards; 2 H by 0.18 to 0.82 Å inwards. That counts only the distance from the site, and the whole move is up to 1.54 Å. The distances that shorten by 0.4 Å or more, to under 3.6 Å, are 1 F–I from 2.52 to 1.98 Å, 1 F–H from 3.25 to 1.56 Å, 1 F–F from 3.09 to 2.49 Å, 1 H–H from 3.68 to 2.10 Å, 2 F–F from 3.90 to 3.35 Å, 1 F–H from 4.50 to 3.10 Å and 2 more, which may include new bonds.", "The crystal's gap in r²SCAN is 5.39 eV, and the vacancy leaves 1.0 empty states in it, about 0.9 eV above the valence band, and 2.0 empty states in it, about 5.1 eV above the valence band.", "Many real oxides, nitrides and halides trap a hole on one or two anions beside a cation's vacancy, and a functional without exact exchange tends to spread it. So such a vacancy's empty levels may lie much deeper in the gap, and nothing here shows that it is a shallow acceptor.", "One Cs lies 8.2 Å away, about as far as the supercell reaches, yet its bond to one H, which is 6.5 Å from the defect, goes from 3.43 to 3.58 Å. So the distortion may be that of the defect and its copies together, and a lone one's may differ. A learned potential (PET-OMat) gave DFT its first guess. It also pushed the atoms around this vacancy to look for other minima, and the lowest that it reached in that way led DFT to a higher form. Also relaxed: the same site from a pushed guess, 0.16 eV higher (its largest move is H's 1.42 Å and its shortest new contact is F–H at 1.81 Å)."]}, "run_times": {"this_property": ["The learned potential PET-OMat, relaxations of a supercell with a vacancy (99 atoms, 1 defect position): 3.5 min on 16 vCPUs (AMD EPYC).", "r²SCAN relaxation in a fixed cell, 7 runs (4 k-points): from 43 s (100 atoms, 7 steps) to 3.4 min (99 atoms, spin-polarised, 19 steps) on 16 vCPUs (AMD EPYC), summing to 14 min.", "r²SCAN single point, 10 runs: from 10 s (20 atoms, 60 k-points) to 92 s (99 atoms, 12 k-points, spin-polarised) on 16 vCPUs (AMD EPYC), summing to 7.9 min.", "r²SCAN single point (20 atoms, 20 k-points): 6 s on 4 vCPUs (AMD EPYC).", "Together these used 6.8 vCPU-hours.", "Its runs, timed or not, include those on the perfect crystal, but not any shared ones behind its element's energy."]}}